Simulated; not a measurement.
{"formula": "La4Pd2O", "space_group": "I4/mmm", "property": "Bader charges", "method": {"name": "r²SCAN, with Bader's analysis of the density", "program": "our DFT code", "known_error": "In our tests on over 100 crystals, our DFT code's and VASP's mean charges of an element differed by 0.01 e in the median, and by about 0.3 e at most, in perchlorates, where our DFT code's match a calculation with all the electrons."}, "notes": ["Sites are numbered by element in the order of the structure's list, and are given only where an element's atoms differ by 0.05 e or more.", "A Bader charge is not an oxidation state: in a salt it's usually smaller, and in an alloy it also counts how the atoms share the space.", "Our own script averages the atoms' charges, and gives any maximum of the density on a bond between two like atoms of a non-metal or metalloid to those atoms.", "Electrons between the atoms, as in an electride, count as an atom's unless the density has a maximum there."], "caution": "The crystal's structure or ground state is in some doubt; see the notes after the results.", "values": {"mean_charges_e": {"La": 1.33, "Pd": -1.93, "O": -1.44}, "charges_of_unlike_sites_e": {"La1": 1.42, "La2": 1.23}, "mean_basin_volumes_Å3": {"La": 25.0, "Pd": 35.2, "O": 13.1}}, "structure": {"cell": {"a": 4.984, "c": 14.763}, "sites": [["La", "4c", 0, 0.5, 0], ["La", "4e", 0, 0, 0.1904], ["Pd", "4e", 0, 0, 0.3762], ["O", "2a", 0, 0, 0]], "relaxed_in": "r²SCAN", "starting_structure": "a calculated one from the Alexandria database"}, "ground_state": {"method": "r²SCAN", "program": "our DFT code", "energy_above_hull_meV_per_atom": 78, "magnetic_order": "ferromagnetic", "kind_of_order_is_decided_in_this_method": false}, "notes_on_the_results": {"notes": ["The remaining notes are on the crystal's structure and ground state.", "The magnetic order is undecided, since the lowest states are too close to rank with confidence. DFT often gives a metal weak moments that the real one lacks, so this one's may not be real."]}, "run_times": {"this_property": ["Our DFT code, r²SCAN single point with Bader charges (7 atoms, 512 k-points, spin-polarised): 83 s on 4 vCPUs (Intel Xeon)."]}}